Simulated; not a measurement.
{"formula": "Y2RuGa6", "space_group": "P-3m1", "property": "Bader charges", "method": {"name": "r²SCAN, with Bader's analysis of the density", "program": "our DFT code", "known_error": "In our tests on over 100 crystals, our DFT code's and VASP's mean charges of an element differed by 0.01 e in the median, and by about 0.3 e at most, in perchlorates, where our DFT code's match a calculation with all the electrons."}, "notes": ["A Bader charge is not an oxidation state: in a salt it's usually smaller, and in an alloy it also counts how the atoms share the space.", "Our own script averages the atoms' charges, and gives any maximum of the density on a bond between two like atoms of a non-metal or metalloid to those atoms.", "Electrons between the atoms, as in an electride, count as an atom's unless the density has a maximum there."], "structure": {"cell": {"a": 5.75, "c": 5.713}, "sites": [["Y", "2d", "1/3", "2/3", 0.1526], ["Ru", "1a", 0, 0, 0], ["Ga", "6i", 0.1745, 0.8255, 0.6777]], "relaxed_in": "r²SCAN", "starting_structure": "a calculated one from the Alexandria database"}, "values": {"mean_charges_e": {"Y": 1.61, "Ru": -0.96, "Ga": -0.38}, "mean_basin_volumes_Å3": {"Y": 15.8, "Ru": 21.0, "Ga": 18.5}}, "ground_state": {"method": "r²SCAN", "program": "our DFT code", "energy_above_hull_meV_per_atom": 107, "magnetic_order": "none"}, "run_times": {"this_property": ["Our DFT code, r²SCAN single point with Bader charges (9 atoms, 675 k-points): 30 s on 4 vCPUs (AMD EPYC)."]}}